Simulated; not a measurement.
{"formula": "Ni2HfAl", "space_group": "Fm-3m", "property": "relaxed structure and ground state", "method": {"name": "vdW-DF-cx", "program": "VASP 6.6.1", "in_general": "The crystal is relaxed with density functional theory in VASP, a plane-wave PAW code, using vdW-DF-cx, a nonlocal van der Waals functional, with spin. DFT starts from a learned potential's guess (PET-MAD or PET-OMat) where that lies near the starting structure, and from the starting structure too where the guess goes far. A few collinear magnetic orders are tried wherever a moment survives, and the relaxation keeps the starting symmetry unless such an order lowers it. All this is at 0 K, for perfectly ordered crystals, without zero-point energy, spin–orbit coupling or a Hubbard U. VASP gives the energies, forces and stresses, and our own optimiser moves the atoms and the cell, with the stress corrected for the finite cutoff."}, "values": {"volume_Å3_per_atom": 13.72, "density_g_per_cm3": 9.77, "formation_energy_eV_per_atom": -0.647, "band_gap_eV": 0.0, "magnetic_order": "none"}, "structure": {"cell": {"a": 6.032}, "sites": [["Ni", "8c", 0.25, 0.25, 0.25], ["Hf", "4a", 0, 0, 0], ["Al", "4b", 0.5, 0.5, 0.5]], "relaxed_in": "vdW-DF-cx", "starting_structure": "a calculated one from the Materials Project", "before_relaxation": {"space_group": "Fm-3m", "cell": {"a": 6.03}, "sites": [["Ni", "8c", 0.25, 0.25, 0.25], ["Hf", "4a", 0, 0, 0], ["Al", "4b", 0.5, 0.5, 0.5]]}}, "notes_on_the_results": {"notes": ["Relaxed Ni₂HfAl: space group Fm-3m, 4 atoms in the primitive cell, 13.72 Å³ per atom, 9.77 g/cm³", "Neighbours: Ni has 4 Al at 2.61 Å, 4 Hf at 2.61 Å and 6 Ni at 3.02 Å. Hf has 8 Ni at 2.61 Å and 6 Al at 3.02 Å. Al has 8 Ni at 2.61 Å and 6 Hf at 3.02 Å.", "Formation energy: −0.647 eV per atom, from ferromagnetic fcc Ni (space group Fm-3m), hcp Hf (space group P6_3/mmc) and fcc Al (space group Fm-3m).", "Magnetism: no moments. No lower state came from starting with parallel or opposed spins.", "Band gap (vdW-DF-cx): none, so it is a metal. The density of states at the Fermi level, averaged over about 0.1 eV, is 0.69 per eV per atom."]}, "run_times": {"this_calculation": ["VASP, vdW-DF-cx single point, 11 runs (light settings): from 16 s (4 atoms, 432 k-points) to 3.1 min (8 atoms, 256 k-points, spin-polarised) on 16 vCPUs, summing to 12 min.", "The learned potential PET-OMat, finite-difference Hessian to precondition DFT's relaxation, 2 runs (4 atoms): 15 to 18 s each on 4 vCPUs (Intel Xeon).", "VASP, vdW-DF-cx relaxation, 2 runs (4 atoms): 54 s (7×7×7 k-mesh, 3 steps) and 2.5 min (2,000 k-points, 4 steps) on 16 vCPUs.", "VASP, vdW-DF-cx single point with band energies (4 atoms, 9×9×9 k-mesh, bands at 83 k-points): 2.6 min on 16 vCPUs (Intel Xeon).", "Together these used 4.9 vCPU-hours."]}}